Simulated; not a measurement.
{"formula": "AgMgGaSe3", "space_group": "Cm", "property": "point defect", "of": {"defect": "Al on Mg's site"}, "method": {"name": "r²SCAN+rVV10 supercell at one k-point, searched from several starting structures in PBEsol, corrected for its size, and set against HSE06's band edges", "program": "VASP 6.6.1, with our DFT code for the band edges and the permittivity, and pydefect 0.10.1 for the correction", "known_error": "Twenty donors' levels were 0.15 eV from measured ones on average, but the seven deeper than 0.1 eV were 0.4 off and the worst 1.4; formation energies were 0.5 eV off for Schottky and Frenkel pairs, nearly all in halides, and a like calculation of neutral oxygen vacancies was 0.8 eV off."}, "notes": ["Charges from +1 to −3 were calculated, in a supercell of 48 atoms whose images lie 10.1 Å apart. There, at one mean-value k-point, away from Γ, VASP relaxed 22 defect structures with PBEsol, and then, with r²SCAN+rVV10, the best at each charge that the defect held. A relaxation stops, often at its first step in the second functional, once it is predicted to gain under 4 meV more in the first or 8 meV in the second, and that gain is counted. One that runs out of steps may have up to 50 meV left. The size correction (after Kumagai and Oba) uses a static permittivity of 8.3 to 9.9 by axis.", "Only the nearest neighbours are listed, so longer bonds may be left out.", "The remaining notes are on the crystal's structure and ground state.", "r²SCAN+rVV10 puts Cu's and Ag's filled d levels too high, so such a compound's gap is typically 0.6 to 1.1 eV too narrow, and can close."], "caution": "Some of these results are doubtful; see the notes after them.", "values": {"host_band_gap_eV": 1.3, "stable_charges": [1, 0], "transition_levels": [{"charges": "+1/0", "above_valence_band_eV": 1.27, "below_conduction_band_eV": 0.03, "kind": "shallow donor"}], "formation_energy_with_fermi_level_at_valence_band_top_eV": {"+1": -0.43, "0": 0.84, "-1": 2.9}, "formation_energy_with_fermi_level_in_mid_gap_eV": 0.22, "growth_for_these_energies": {"favours_the_defect": "most", "chemical_potentials_from_elements_at_0_K_eV": {"Al": -1.65, "Mg": -2.35}, "in_equilibrium_with": ["the phases into which the crystal would decompose, in its place", "elemental Ag", "solid MgSe from the Materials Project", "solid AgGaSe₂ from the Materials Project", "solid MgGa₂Se₄ (structure by analogy)", "solid Ag₂GaAlSe₄ from Alexandria"]}}, "structure": {"cell": {"a": 13.7, "b": 4.051, "c": 6.013, "beta": 115.65}, "sites": [["Ag", "2a", 0, 0, 0], ["Mg", "2a", 0.3271, 0, 0.3167], ["Ga", "2a", 0.6588, 0, 0.6695], ["Se", "2a", 0.1665, 0, 0.4377], ["Se", "2a", 0.4977, 0, 0.7179], ["Se", "2a", 0.8182, 0, 0.0538]], "relaxed_in": "r²SCAN+rVV10", "starting_structure": "a calculated one, made by putting other elements into a structure from the Materials Project or the Crystallography Open Database and relaxing it with the learned potential PET-OMat"}, "ground_state": {"method": "r²SCAN+rVV10", "program": "our DFT code", "energy_above_hull_meV_per_atom": 37, "magnetic_order": "none"}, "notes_on_the_results": {"notes": ["Aligned by the mean electrostatic potential, HSE06's valence-band top lies 0.36 eV below r²SCAN+rVV10's, and its conduction-band bottom 0.22 eV above r²SCAN+rVV10's, whose gap is 0.71 eV with the supercell's settings. Unless it is said below, a deep level stays put while those edges move, so its depth changes by that edge's shift.", "The level (+1/0) is shallow: no deeper state of its electron was found by a search that began in PBEsol, and a hydrogen-like model with a calculated band mass of 0.16 free-electron masses binds it by roughly 0.028 eV. No negative state was found to be stable in the gap (though the crossing (+1/−1) lies only 0.37 eV inside the conduction band).", "At a charge of +1, it has 4 Se at 2.40 to 2.46 Å, where Mg had 4 Se at 2.53 to 2.60 Å.", "At a charge of −1 it or the atoms near it can rearrange, but the best such structure that was found misses being stable by 0.77 eV where it comes nearest: it has 4 Se at 2.36 to 2.46 Å, where Mg had 4 Se at 2.53 to 2.60 Å, and one Ga atom has moved 1.8 Å off its site.", "These energies put the crystal 37 meV per atom above its competing phases of other formulas, so it is taken as level with them, which narrows the chemical potentials' range or fixes them.", "At a charge of −3 at least one starting structure didn't settle, or rearranged the whole cell, and is left out.", "With the Fermi level at the valence-band top, the formation energy is 4.85 eV at a charge of −2 and 6.68 eV at −3. By these runs those charges are never stable, and in a larger cell the defect may not keep them.", "With the Fermi level less than 0.43 eV above the valence-band top its energy is below zero, so it would form until it had pushed the Fermi level back."]}, "run_times": {"this_property": ["Our DFT code, r²SCAN single point, 2 runs (6 atoms): 11 s (64 k-points) and 38 s (243 k-points) on 4 vCPUs (Intel Xeon).", "Our DFT code, r²SCAN single point with band energies, 3 runs (6 atoms): from 9 s (135 k-points, bands at 4 k-points) to 66 s (144 k-points, bands at 283 k-points) on 4 vCPUs, summing to 85 s.", "Our DFT code, HSE06 single point with band energies (6 atoms, 135 k-points, bands at 2 k-points): 62 s on 16 vCPUs (AMD EPYC).", "Our DFT code, r²SCAN DFPT Γ-point phonons, permittivity and Born charges with their ground state (6 atoms, 144 k-points, further k-points of its own for the field's response): 1.7 min on 4 vCPUs (AMD EPYC 9R45).", "pydefect, finite-size charge corrections, 29 runs: 2 to 3 s each on 4 vCPUs, summing to 68 s.", "Its runs, timed or not, include those on the perfect crystal, and any on an element, but not those behind its hull of competing phases."]}}